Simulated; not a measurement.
{"formula": "Rb2AgLuCl6", "space_group": "Fm-3m", "property": "relaxed structure and formation energy", "method": {"name": "r²SCAN+rVV10", "program": "dft"}, "notes": ["A learned potential took the relaxation's first steps, and DFT finished it. No distortion of lower symmetry was looked for, except any that an order of spins or orbitals brings, so the crystal may be unstable against one.", "The hull is built from a list of measured and predicted phases of these elements, in the same method. Most of those were relaxed by a learned potential and then loosely by DFT, which in a few left the potential's cell as it was.", "In our tests the cohesive energies of 22 transition metals missed by 0.4 eV per atom on average, and a compound carries its elements' errors in proportion.", "The formation energy is relative to bcc Rb, fcc Ag, hcp Lu (ferromagnetic in r²SCAN+rVV10, unlike the real metal; the moments lower that metal by about 25 meV per Lu atom) and Cl₂ molecules.", "Our list of phases has no other structure of this formula, so none was compared.", "The relaxed crystal is itself among the listed phases, one from the Materials Project.", "r²SCAN+rVV10 puts Cu's and Ag's filled d levels too high, so such a compound's gap is typically 1 to 2 eV too narrow, and can close."], "values": {"formation_energy_eV_per_atom": -2.152, "energy_above_hull_meV_per_atom": 6, "cohesive_energy_eV_per_atom": 3.88, "band_gap_eV": 4.16, "gap_is_direct": false, "least_direct_gap_eV": 4.63, "density_g_per_cm3": 3.88, "volume_Å3_per_atom": 28.54, "magnetic_order": "none", "dimensions_of_bonding": 3, "is_polar": false, "nearest_neighbours_Å": {"Lu–Cl": 2.56, "Ag–Cl": 2.67, "Rb–Cl": 3.7}, "neighbours": {"Rb": "12 Cl at 3.70 Å [RbCl₁₂ cuboctahedron]", "Ag": "6 Cl at 2.67 Å [AgCl₆ octahedron]", "Lu": "6 Cl at 2.56 Å [LuCl₆ octahedron]", "Cl": "1 Lu at 2.56 Å, 1 Ag at 2.67 Å and 4 Rb at 3.70 Å"}, "lowest_mixture_of_other_formulas": [{"formula": "Rb2LuCl5", "space_group": "C2", "share_of_atoms": 0.8, "formation_energy_eV_per_atom": -2.529, "structure_is_from": "our own calculations"}, {"formula": "AgCl", "space_group": "Fm-3m", "share_of_atoms": 0.2, "formation_energy_eV_per_atom": -0.673, "structure_is_from": "the Materials Project"}], "energy_above_that_mixture_meV_per_atom": 6}, "structure": {"cell": {"a": 10.451}, "sites": [["Rb", "8c", 0.25, 0.25, 0.25], ["Ag", "4a", 0, 0, 0], ["Lu", "4b", 0.5, 0.5, 0.5], ["Cl", "24e", 0.2554, 0, 0]], "relaxed_in": "r²SCAN+rVV10", "before_relaxation": {"source": "a calculated one from the Materials Project", "space_group": "Fm-3m", "cell": {"a": 10.665}, "sites": [["Rb", "8c", 0.25, 0.25, 0.25], ["Ag", "4a", 0, 0, 0], ["Lu", "4b", 0.5, 0.5, 0.5], ["Cl", "24e", 0.2581, 0, 0]]}}, "notes_on_the_results": {"notes": ["Through its 6 Cl, Ag shares corners with 6 Lu. Through its 6 Cl, Lu shares corners with 6 Ag. That count leaves out Rb.", "No moments survive from a start with parallel spins.", "The band gap is indirect, from L to Γ. The least direct gap lies at Γ."], "on_the_method": {"known_error": "On compounds with a large volume per atom in our tests, it missed measured formation enthalpies by 0.06 eV per atom and volumes by 1.7% on average. Its competing phases and elements may have used any of our builds. Put on one zero, their energies agreed within 0.13 meV per atom in nine of ten, but about one magnetic run in fifty ended in another state."}}, "run_times": {"relaxation_and_ground_state": ["r²SCAN+rVV10 single point (10 atoms, 3×3×3 k-mesh, spin-polarised): 9 s on 4 vCPUs (Intel Xeon).", "r²SCAN+rVV10 relaxation, 2 runs (10 atoms): 12 s (3×3×3 k-mesh, 6 steps) and 14 s (5×5×5 k-mesh, 2 steps) on 4 vCPUs (Intel Xeon).", "r²SCAN+rVV10 single point with band energies, 3 runs (10 atoms, 3×3×3 k-mesh): from 9 s (bands at 5 k-points) to 12 s (bands at 21 k-points) on 4 vCPUs (Intel Xeon), summing to 31 s.", "Together these used 4.4 vCPU-minutes."]}}